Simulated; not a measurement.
{"formula": "RbMg4Sb2As", "space_group": "P4/mmm", "property": "orbital make-up of the electronic states", "method": {"name": "r²SCAN+rVV10, with Löwdin's projections of the states", "program": "our DFT code", "known_error": "In our tests on 61 crystals, our DFT code and VASP agreed within 0.05 eV on a centre and 1 point on a share nine times in ten, but another choice of orbitals often changes a share by 10 to 60% of itself, and typically moves a centre by 0.1 eV, or by 0.3 for an early metal's d and 0.7 for a metal's p."}, "notes": ["Our DFT code projects the states on free atoms' orbitals, made orthogonal by Löwdin's method, and our own script averages over energy, so counts and shares are approximate.", "A shell's centre is the mean energy of the middle 80% of its filled states, over all its element's atoms, and its marks are the means around their 10% and 90% points. Its count includes its share of the bonds, so a formally empty shell has one too.", "Energies are from the valence-band top, and states are counted down to −17 eV. A shell may have gaps between its marks, so its centre is a mean and needn't be a level. Weight in a distant band can pull a mark far out, and the centre too.", "The shares of the highest filled and the lowest empty state are means over any states that are degenerate with them. Those within 0.3 eV can differ, since a flatter band nearby can outweigh that state.", "These states are calculated without spin–orbit coupling, which would split Rb 4p and Sb 5p.", "The remaining notes are on the crystal's structure and ground state.", "Without spin–orbit coupling, a narrow gap in r²SCAN+rVV10 of a compound of Sb, Te, Hg or Tl can be too wide as well as too narrow."], "caution": "Some of these results are doubtful; see the notes after them.", "structure": {"cell": {"a": 4.601, "c": 10.868}, "sites": [["Rb", "1a", 0, 0, 0], ["Mg", "4i", 0, 0.5, 0.3466], ["Sb", "2h", 0.5, 0.5, 0.2021], ["As", "1b", 0, 0, 0.5]], "relaxed_in": "r²SCAN+rVV10", "starting_structure": "a calculated one from the Open Quantum Materials Database"}, "values": {"filled_shells": {"Rb 4p": {"electrons_per_atom": 6.0, "centre_eV": -11.36, "lower_mark_eV": -11.4, "upper_mark_eV": -11.3}, "Sb 5s": {"electrons_per_atom": 1.8, "centre_eV": -8.39, "lower_mark_eV": -8.7, "upper_mark_eV": -5.4}, "Sb 5p": {"electrons_per_atom": 4.8, "centre_eV": -1.31, "lower_mark_eV": -2.9, "upper_mark_eV": -0.3}, "As 4s": {"electrons_per_atom": 1.8, "centre_eV": -10.85, "lower_mark_eV": -11.1, "upper_mark_eV": -8.0}, "As 4p": {"electrons_per_atom": 5.0, "centre_eV": -2.84, "lower_mark_eV": -4.2, "upper_mark_eV": -0.8}}, "shares_within_0.3_eV_of_the_valence_band_top_percent": {"Sb 5p": 78, "As 4p": 14, "Sb 5s": 1, "the rest": 7}, "shares_within_0.3_eV_of_the_conduction_band_bottom_percent": {"Sb 5p": 8, "As 4s": 3, "As 4p": 1, "the rest": 89}, "shares_of_the_highest_filled_state_percent": {"Sb 5p": 71, "As 4p": 24, "Sb 5s": 1, "the rest": 4}, "shares_of_the_lowest_empty_state_percent": {"Sb 5p": 12, "As 4s": 5, "Sb 5s": 1, "the rest": 83}}, "ground_state": {"method": "r²SCAN+rVV10", "program": "our DFT code", "energy_above_hull_meV_per_atom": 31, "magnetic_order": "none"}, "notes_on_the_results": {"notes": ["The highest energy at which Rb 4p holds most of the states is −11.25 eV, with no empty range between that and the next filled states.", "The rest of the states lies in shells that aren't named, such as most elements' outer s, or in no orbital, as between the atoms. At the conduction-band bottom it is so large that the named shells are a poor description. Most metals' empty p shells aren't projected on, so their neighbours' counts and shares take in part of that weight."]}, "run_times": {"this_property": ["Our DFT code, r²SCAN+rVV10 single point with density of states (8 atoms, 108 k-points, 720-point k-mesh for the density of states): 16 s on 16 vCPUs (Intel Xeon)."]}}